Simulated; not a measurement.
{"formula": "Ga2Te2Se", "space_group": "Cc", "property": "piezoelectric response", "method": {"name": "r²SCAN+rVV10, from the Berry phases and stresses of strained cells, the Born charges and the vibrations at Γ, at 0 K, with the response to a field in r²SCAN", "program": "dft", "known_error": "In our tests of r²SCAN on three crystals like wurtzite, d₃₃ was 2 to 20% from the measured one, and a soft crystal's coefficients, or those whose electrons' and atoms' parts largely cancel, can be much further off."}, "notes": ["The coefficients are the independent ones of one domain, in Voigt's notation, with x along a and y in the plane of a and b. e is for a held strain, and d for a free crystal. Both change sign in the inverted crystal.", "The values leave out spin–orbit coupling.", "The remaining notes are on the crystal's structure and ground state.", "Without spin–orbit coupling, a narrow gap in r²SCAN+rVV10 of a compound of Sb, Te, Hg or Tl can be too wide as well as too narrow."], "values": {"largest_longitudinal_e_C_per_m2": 0.27, "largest_longitudinal_d_pC_per_N": 4.9, "largest_shear_d_pC_per_N": 8.2, "size_of_hydrostatic_d_pC_per_N": 4.4, "largest_longitudinal_g_mV_m_per_N": 40.9, "largest_thickness_coupling_k2_percent": 0.8, "largest_shear_thickness_coupling_k2_percent": 1.3, "largest_clamped_film_e31f_C_per_m2": 0.17, "largest_harvesting_figure_GPa": 0.29, "e_C_per_m2": {"e11": 0.19, "e12": 0.12, "e13": -0.1, "e15": 0.05, "e24": 0.13, "e26": -0.04, "e31": 0.02, "e32": -0.04, "e33": 0.25, "e35": -0.02}, "d_pC_per_N": {"d11": 3.3, "d12": 4.0, "d13": -2.9, "d15": 3.3, "d24": 6.4, "d26": -3.1, "d31": 0.2, "d32": -3.8, "d33": 3.8, "d35": -1.9}, "elastic_constants_GPa": {"C11": 53.6, "C12": 14.2, "C13": 17.3, "C22": 37.4, "C23": 23.8, "C33": 89.8, "C44": 20.9, "C55": 18.9, "C66": 13.0, "C15": 0.8, "C25": -1.0, "C35": 2.8, "C46": 0.5}}, "structure": {"cell": {"a": 12.217, "b": 7.265, "c": 7.649, "beta": 120.12}, "sites": [["Ga", "4a", 0, 0.0576, 0], ["Ga", "4a", 0.1741, 0.4068, 0.5036], ["Te", "4a", 0.0266, 0.4117, 0.1082], ["Te", "4a", 0.2167, 0.0955, 0.6778], ["Se", "4a", 0.3695, 0.4128, 0.1265]], "relaxed_in": "r²SCAN+rVV10", "starting_structure": "a calculated one from the Open Quantum Materials Database"}, "ground_state": {"method": "r²SCAN+rVV10", "program": "dft", "energy_above_hull_meV_per_atom": 30, "magnetic_order": "none"}, "notes_on_the_results": {"notes": ["The longitudinal e is largest in size along (x, y, z) = (−0.20, 0.00, 0.98), at +0.27 C/m². Of that, +0.47 comes from the electrons with the atoms held, and −0.20 from the atoms' shifts, to which the vibration at 186 cm⁻¹ (57% Ga, 23% Se and 19% Te, by kinetic energy) gives −0.16.", "A plate's most nearly longitudinal thickness vibration has a coupling k² of up to 0.8%, with the plate's normal along (x, y, z) = (−0.35, 0.00, 0.94). Along it, the static permittivity with the cell held is 13.3, and the stiffness against stretching is 78 GPa. A shear thickness vibration's k² is up to 1.3%, with the normal along (x, y, z) = (−0.87, 0.00, 0.49). Its motion is along (x, y, z) = (0.56, 0.00, 0.83), with an e of 0.19 C/m² in size and a stiffness at zero field of 23.9 GPa. The static permittivity along that normal is 12.3.", "In a film that its substrate holds in the plane, the transverse coefficient e₃₁,f, which is the charge on its faces for a stretch in the plane, is up to 0.17 C/m² in size, with the film's normal along (x, y, z) = (−0.64, 0.00, 0.77). With that normal, e₃₁,f is −0.17 C/m² for a stretch along (x, y, z) = (0.00, 1.00, 0.00), against −0.10 for one across that. Of the −0.17, −0.14 comes from the electrons with the atoms held, and −0.03 from the atoms' shifts. The harvesting figure e₃₁,f²/ε is up to 0.29 GPa, with the normal along (x, y, z) = (−1.00, 0.00, 0.01), where the film's relative permittivity is 11.2.", "In size, the largest longitudinal d is 4.9 pC/N, along (x, y, z) = (−0.36, 0.00, 0.93). The largest voltage coefficient g of a plate with electrodes on its faces, which is d over the free crystal's permittivity, both along its normal, is 40.9 mV m/N, along (x, y, z) = (−0.35, 0.00, 0.94). The largest shear coefficient of any cut is 8.2 pC/N in size, with the field along (x, y, z) = (−0.86, 0.00, 0.51), and the shear in a plane that contains the field. The hydrostatic coefficient, which is the polarisation that an equal pressure on all sides gives, is 4.4 pC/N in size.", "The remaining notes are on the crystal's structure and ground state.", "Another structure of this formula, one from OQMD in space group Cc too but with its atoms arranged differently, lies 15 meV per atom below the crystal."]}, "run_times": {"this_property": ["r²SCAN+rVV10 finite-difference Γ-point phonons with their ground state (10 atoms, 84 k-points): 3.5 min on 16 vCPUs (Intel Xeon).", "r²SCAN DFPT permittivity and Born charges with their ground state (10 atoms, 84 k-points, 288-point k-mesh for the density and further k-points of its own for the field's response): 3.4 min on 16 vCPUs (AMD EPYC).", "r²SCAN+rVV10 single point with Berry-phase polarisation, 5 runs (10 atoms, 5×5×5 k-mesh): 58 to 73 s each on 4 vCPUs (Intel Xeon), summing to 5.5 min.", "r²SCAN+rVV10 single point with Berry-phase polarisation, 4 runs (10 atoms, 5×5×5 k-mesh): 22 to 61 s each on 16 vCPUs (Intel Xeon), summing to 2.5 min.", "Together these used 2.9 vCPU-hours."]}}